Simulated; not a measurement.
{"formula": "Co6NiAs4", "space_group": "P-6m2", "property": "magnetic moments under pressure", "method": {"name": "r²SCAN, from cells of slightly less and more volume with the shape and atoms relaxed, at 0 K", "program": "dft", "known_error": "In our tests of r²SCAN on three strongly magnetic metals, the net moment's fall with pressure was within 12% of the measured one in two of them, but three times too small in YFe₂, and in 29 crystals whose d ln m/d ln V was 1 or more, another meta-GGA found no magnetic order in half, and typically differed by a factor of two in the rest."}, "notes": ["The remaining notes are on the crystal's structure and ground state.", "r²SCAN puts the magnetic metals Cr, Fe and Co too low in energy beside many of their compounds, so one that has been made can seem unstable, most of all where that element is among its competing phases.", "r²SCAN can give a metal moments that are too large, or that the real one lacks, and can choose the wrong order."], "values": {"log_moment_slope_with_log_volume": 5.4, "hydrostatic_bulk_modulus_GPa": 161}, "structure": {"cell": {"a": 6.823, "c": 3.361}, "sites": [["Co", "3j", 0.538, 0.462, 0], ["Co", "3k", 0.1992, 0.8008, 0.5], ["Ni", "1a", 0, 0, 0], ["As", "1c", "1/3", "2/3", 0], ["As", "3k", 0.8254, 0.1746, 0.5]], "relaxed_in": "r²SCAN", "starting_structure": "a calculated one from the Alexandria database"}, "ground_state": {"method": "r²SCAN", "program": "dft", "energy_above_hull_meV_per_atom": 130, "magnetic_order": "ferrimagnetic"}, "notes_on_the_results": {"notes": ["With 2% less and more volume (steps of 0.02 in ln V), and the shape and atoms relaxed, in the same magnetic order, the pressure changes by +3.41 and −3.03 GPa, which is a bulk modulus of 161 GPa. Each 1% of volume changes a by 0.26% and c by 0.47%.", "The integral of the spin density's size, which is 0.43 μB per atom, changes by −11.11% when squeezed and by +10.47% when stretched, so d ln m/d ln V is 5.40. The net moment changes by −0.222 and +0.214 μB per formula unit."]}, "run_times": {"this_property": ["r²SCAN relaxation in a fixed cell, 5 runs (11 atoms, 960 k-points, spin-polarised): from 35 s to 52 s (both of those: 3 steps) on 16 vCPUs (Intel Xeon), summing to 3.7 min."]}}